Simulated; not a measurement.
{"formula": "SrCaAl4O8", "space_group": "Imm2", "property": "orbital make-up of the electronic states", "method": {"name": "r²SCAN, with Löwdin's projections of the states", "program": "our DFT code", "known_error": "In our tests on 61 crystals, our DFT code and VASP agreed within 0.05 eV on a centre and 1 point on a share nine times in ten, but another choice of orbitals often changes a share by 10 to 60% of itself, and typically moves a centre by 0.1 eV, or by 0.3 for an early metal's d and 0.7 for a metal's p."}, "notes": ["Our DFT code projects the states on free atoms' orbitals, made orthogonal by Löwdin's method, and our own script averages over energy, so counts and shares are approximate.", "A shell's centre is the mean energy of the middle 80% of its filled states, over all its element's atoms, and its marks are the means around their 10% and 90% points. Its count includes its share of the bonds, so a formally empty shell has one too.", "What a shell has below the lowest energy that is counted, as in the 2s bands of N, O and F, is left out, so its count can be short.", "Energies are from the valence-band top, and states are counted down to −12 eV. A shell may have gaps between its marks, so its centre is a mean and needn't be a level. Weight in a distant band can pull a mark far out, and the centre too.", "The shares of the highest filled and the lowest empty state are means over any states that are degenerate with them. Those within 0.3 eV can differ, since a flatter band nearby can outweigh that state.", "The empty d shells of Sr and Ca are projected on for the shares, and not for the counts.", "The d shells of Sr and Ca are wide enough to take in part of the neighbours' states, so their weight in the filled states can be too high.", "The remaining notes are on the crystal's structure and ground state.", "The gap in r²SCAN is typically 20 to 30% too narrow, by our tests."], "caution": "Some of these results are doubtful; see the notes after them.", "values": {"filled_shells": {"Al 3p": {"electrons_per_atom": 0.7, "centre_eV": -2.94, "lower_mark_eV": -4.3, "upper_mark_eV": -1.4}, "O 2p": {"electrons_per_atom": 5.3, "centre_eV": -1.87, "lower_mark_eV": -4.1, "upper_mark_eV": -0.4}}, "shares_within_0.3_eV_of_the_valence_band_top_percent": {"O 2p": 96, "Al 3p": 1, "Ca 3d": 1, "Sr 4d": 1, "the rest": 2}, "shares_within_0.3_eV_of_the_conduction_band_bottom_percent": {"O 2p": 4, "Sr 4d": 3, "Al 3p": 2, "Ca 3d": 1, "the rest": 91}, "shares_of_the_highest_filled_state_percent": {"O 2p": 97, "Sr 4d": 1, "Al 3p": 1, "Ca 3d": 1, "the rest": 1}, "shares_of_the_lowest_empty_state_percent": {"Sr 4d": 3, "O 2p": 1, "Al 3p": 1, "Ca 3d": 1, "the rest": 95}}, "structure": {"cell": {"a": 7.99, "b": 8.928, "c": 4.985}, "sites": [["Sr", "2a", 0, 0, 0], ["Ca", "2b", 0, 0.5, 0.4485], ["Al", "8e", 0.2084, 0.3336, 0.9738], ["O", "4c", 0.1969, 0, 0.5865], ["O", "4d", 0, 0.3309, 0.0776], ["O", "8e", 0.2127, 0.3308, 0.6204]], "relaxed_in": "r²SCAN", "starting_structure": "a calculated one, made by putting other elements into a structure from the Materials Project or the Crystallography Open Database and relaxing it with the learned potential PET-OMat"}, "ground_state": {"method": "r²SCAN", "program": "our DFT code", "energy_above_hull_meV_per_atom": 7, "magnetic_order": "none"}, "notes_on_the_results": {"notes": ["The rest of the states lies in shells that aren't named, such as most elements' outer s, or in no orbital, as between the atoms. At the conduction-band bottom it is so large that the named shells are a poor description. Most metals' empty p shells aren't projected on, so their neighbours' counts and shares take in part of that weight."]}, "run_times": {"this_property": ["Our DFT code, r²SCAN single point with density of states, 2 runs (14 atoms, 6×6×6 k-mesh, 13×13×13 k-mesh for the density of states): 35 to 38 s each on 16 vCPUs (AMD EPYC).", "Of these, the runs added for the analysis of the shells (methods run: r²SCAN) used 10 vCPU-minutes.", "Of these, the runs added for the analysis of the band edges (methods run: r²SCAN) used 9.3 vCPU-minutes.", "A calculation may also rest on runs that weren't added for it."]}}